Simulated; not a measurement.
{"material": "amorphous SiO₂/largely crystalline HfO₂ with an oxide layer of 50% La and 50% Zr", "family": "dipole layers between amorphous silica and largely crystalline hafnia", "design": {"dopant": "Zr", "codopant": "La", "share": 50}, "added_cations_1e14_per_cm2": {"La": 3.63, "Zr": 3.63}, "method": "Learned potentials made this structure. NEP89 quenched the two films, and PET-MAD relaxed them, and then, with every mass set to 25 u, melted the middle of the stack at 5000 K, held it at 3200 K for 4.5 ps, cooled it to 1400 K in 9 ps and then to 100 K, and relaxed it. r²SCAN at 500 eV (PAW, Γ point, dipole correction) then relaxed it for up to 12 steps, towards 0.12 eV/Å. Atoms tagged 0 stayed where the potentials put them, and those tagged 2 moved as one body. The undoped stacks' and crystalline oxides' values were calculated beforehand in the DFT code, with the same PAW files. A threshold shift is the vacuum step of a blank, which is the same stack with a layer of HfO₂, less this stack's.", "check_against_measurements": "This method missed its check: for six elements, differences between mean shifts were 0.32 V off, where 0.25 was allowed and predicting no change gives 0.44. That supports a large change's direction, and not its size. The other quantities are unchecked. No measured shift was compared for Zr.", "limits": "There is no silicon channel, gate metal or fixed charge, and the layer was put at the interface by hand. The potentials have no explicit long-range electrostatics. PET-MAD's energies favour large dipoles more than r²SCAN's do, so it probably exaggerates differences between layers. The slab's free faces can set its gap. The melt's height is fixed by an assumed volume for each oxide, which the added thickness mostly repeats.", "note": "This is one small glass. Its step scatters from glass to glass by 0.6 to 1.2 V, depending on the layer, so only the mean of many is a prediction. A state's shares are as the DFT code divides it among the atoms, and another division would give other shares.", "zero_of_the_shifts": "The blank only adds HfO₂ to HfO₂, which should shift nothing, yet its vacuum step lies 0.26 ± 0.05 V from that of the stack with no layer, for an unknown cause. So the zero of these shifts is unsure by about that much, and those from the blank were mostly more negative than the measured ones.", "threshold_shift_of_all_cells_V": {"mean": -0.437, "standard_error": 0.067, "cells": 128, "mean_from_the_stack_with_no_layer": -0.173}, "r2SCAN": {"vacuum_step_hafnia_less_silica_eV": -0.953, "slab_gap_eV": 3.861, "highest_filled_state_shares": {"O": 0.94, "Si": 0.01, "Hf": 0.0, "Zr": 0.0, "La": 0.04}, "lowest_empty_state_shares": {"O": 0.4, "Si": 0.01, "Hf": 0.28, "Zr": 0.27, "La": 0.04}, "threshold_shift_V": -0.724, "largest_force_left_eV_per_angstrom": 0.1, "dopants": {"La": {"effective_coordination_number": 4.49, "oxygen_bond_angstrom": 2.356, "share_of_its_oxygens_on_Si": 0.53, "share_of_its_oxygens_on_Hf": 0.47}, "Zr": {"effective_coordination_number": 5.81, "oxygen_bond_angstrom": 2.114, "share_of_its_oxygens_on_Si": 0.15, "share_of_its_oxygens_on_Hf": 0.8}}, "Si_O_Si_bridges": 43, "oxygens_on_one_Si": 10, "O_O_bonds": 0}, "structure_from_the_learned_potentials": {"cell_angstrom": [10.5, 10.5, 29.0], "elements": "O O O O Si O O Si Si Si O O Si O O O O Si Si O O O O O Si Si O Si O O O O O Si Si Si O Si Si Si Si O O O O O O Si O O O O O O O O O O Si Si Si O O Si O O Si O O O Si O O O Hf O O Hf O O O Hf O O Hf O Hf Hf O O O O Hf Hf Hf O O O Hf Hf O O O O O O O Hf Hf Hf Hf O O Hf Hf O O O O Hf O O Hf Hf O Hf O Hf O O O Hf O O O O O O Hf O O O O O O O O O O O O O O O O Zr O La Zr La O La Zr O La Zr", "tags": "0100101111100111011011101001101010000000011100100110101000010000011011102121121212222122211211122112222222111111122211111211211212121212222212111111111111111111111111", "positions_angstrom": [[6.782, 2.084, 7.254], [9.444, 7.959, 10.427], [2.41, 1.189, 8.052], [6.141, 0.869, 5.015], [0.175, 7.268, 11.272], [6.708, 7.78, 6.283], [7.558, 5.137, 12.555], [1.896, 9.945, 14.699], [10.344, 5.006, 9.526], [6.764, 6.465, 12.011], [0.107, 3.494, 10.002], [4.824, 8.987, 5.136], [7.979, 6.825, 6.701], [5.443, 2.564, 11.722], [4.206, 5.925, 10.05], [0.805, 6.107, 10.27], [10.348, 5.186, 7.937], [2.442, 0.511, 9.513], [8.385, 7.03, 9.616], [9.706, 1.882, 7.657], [2.405, 2.691, 16.009], [6.933, 7.734, 12.947], [8.816, 5.472, 9.836], [5.014, 4.557, 7.452], [4.891, 2.104, 10.258], [10.426, 5.354, 6.321], [1.465, 5.712, 5.869], [10.486, 2.033, 10.717], [2.146, 9.451, 9.106], [2.702, 5.34, 8.147], [1.382, 1.226, 10.499], [10.083, 3.88, 5.765], [0.828, 0.589, 14.437], [9.359, 0.531, 8.491], [7.016, 2.098, 5.642], [4.957, 0.007, 5.743], [5.346, 5.989, 5.193], [6.513, 0.741, 8.112], [1.21, 9.049, 7.775], [5.143, 7.518, 5.803], [9.977, 2.309, 6.111], [6.96, 6.976, 10.453], [7.893, 9.7, 14.394], [10.266, 2.188, 12.282], [9.336, 6.486, 5.826], [7.905, 10.429, 8.13], [3.809, 0.879, 10.3], [2.366, 6.455, 7.02], [0.948, 1.643, 5.776], [5.29, 5.683, 12.307], [6.137, 1.333, 9.553], [7.331, 5.355, 6.891], [8.226, 7.129, 15.173], [8.602, 1.874, 5.302], [4.258, 3.404, 9.501], [1.222, 7.476, 7.565], [6.362, 3.542, 5.242], [3.753, 7.246, 6.666], [2.174, 0.802, 6.456], [2.3, 8.435, 12.81], [5.979, 4.816, 6.171], [10.334, 9.829, 8.05], [5.356, 10.391, 7.341], [4.13, 4.898, 8.768], [1.809, 9.721, 6.428], [1.202, 8.502, 11.631], [3.763, 5.838, 11.649], [3.577, 0.885, 5.635], [9.379, 1.045, 10.024], [3.331, 7.276, 12.352], [7.233, 8.221, 14.533], [8.545, 7.534, 8.021], [7.668, 5.497, 22.159], [0.706, 1.705, 18.21], [2.416, 6.616, 22.455], [9.3, 1.839, 16.274], [7.786, 1.813, 18.356], [9.418, 1.365, 22.456], [9.457, 1.6, 20.293], [7.666, 8.023, 21.966], [2.399, 4.162, 20.109], [4.166, 4.033, 23.555], [4.158, 2.776, 21.972], [5.916, 7.989, 23.918], [2.416, 1.368, 22.457], [4.068, 4.307, 18.243], [5.918, 6.615, 22.45], [4.165, 9.282, 23.553], [2.419, 5.182, 23.985], [0.409, 3.637, 14.562], [9.491, 4.148, 20.002], [0.663, 8.023, 21.969], [9.413, 0.353, 18.639], [0.432, 3.087, 16.483], [2.382, 5.664, 18.477], [5.919, 5.181, 23.979], [0.664, 2.774, 21.974], [5.89, 1.6, 20.194], [4.054, 2.979, 19.878], [5.917, 1.365, 22.455], [9.417, 2.738, 23.927], [2.414, 7.99, 23.925], [5.916, 10.429, 23.982], [2.417, 10.431, 23.983], [4.166, 0.25, 22.163], [7.666, 2.773, 21.971], [5.927, 6.876, 20.303], [9.406, 5.584, 18.531], [7.681, 3.039, 19.946], [0.752, 2.983, 19.871], [4.223, 8.296, 19.843], [4.28, 9.654, 18.115], [7.674, 6.813, 18.354], [0.666, 9.278, 23.554], [7.667, 9.278, 23.552], [9.417, 10.428, 23.983], [0.576, 6.837, 18.353], [5.853, 4.131, 20.061], [5.788, 8.199, 15.279], [7.587, 3.118, 16.612], [7.648, 4.323, 18.373], [7.667, 0.248, 22.165], [2.395, 0.228, 18.308], [7.652, 8.256, 19.807], [9.416, 7.986, 23.921], [0.635, 8.25, 19.806], [7.492, 3.09, 14.465], [7.668, 4.031, 23.552], [3.942, 1.726, 18.23], [9.415, 5.18, 23.981], [2.44, 9.401, 19.841], [0.667, 4.03, 23.558], [2.38, 1.578, 20.268], [5.915, 2.741, 23.923], [2.428, 6.918, 20.235], [0.667, 0.247, 22.164], [0.668, 5.495, 22.165], [2.415, 2.74, 23.928], [9.418, 6.614, 22.452], [4.158, 8.025, 21.969], [9.399, 6.875, 20.29], [4.165, 5.499, 22.164], [2.65, 5.942, 16.556], [0.553, 9.685, 18.221], [9.318, 4.512, 16.597], [2.886, 4.609, 12.131], [2.918, 9.912, 13.31], [4.298, 6.929, 18.33], [2.525, 10.017, 16.188], [5.93, 9.417, 20.017], [1.633, 8.292, 14.357], [7.676, 9.786, 18.234], [10.272, 6.581, 12.63], [5.968, 4.518, 16.56], [4.492, 3.381, 14.394], [5.928, 5.535, 18.568], [5.932, 1.809, 16.654], [9.304, 5.428, 14.24], [4.354, 3.136, 16.486], [2.126, 2.81, 13.439], [9.388, 9.408, 20.079], [9.044, 1.026, 14.026], [5.936, 0.424, 18.468], [0.797, 4.285, 18.164], [3.814, 7.826, 16.115], [6.024, 3.736, 13.212]]}, "structure_after_r2SCAN": {"cell_angstrom": [10.5, 10.5, 29.0], "elements": "O O O O Si O O Si Si Si O O Si O O O O Si Si O O O O O Si Si O Si O O O O O Si Si Si O Si Si Si Si O O O O O O Si O O O O O O O O O O Si Si Si O O Si O O Si O O O Si O O O Hf O O Hf O O O Hf O O Hf O Hf Hf O O O O Hf Hf Hf O O O Hf Hf O O O O O O O Hf Hf Hf Hf O O Hf Hf O O O O Hf O O Hf Hf O Hf O Hf O O O Hf O O O O O O Hf O O O O O O O O O O O O O O O O Zr O La Zr La O La Zr O La Zr", "tags": "0100101111100111011011101001101010000000011100100110101000010000011011102121121212222122211211122112222222111111122211111211211212121212222212111111111111111111111111", "positions_angstrom": [[6.782, 2.084, 7.254], [9.477, 8.002, 10.398], [2.41, 1.189, 8.052], [6.141, 0.869, 5.015], [0.224, 7.314, 11.222], [6.708, 7.78, 6.283], [7.626, 5.125, 12.494], [2.014, 9.924, 14.58], [10.384, 5.033, 9.521], [6.816, 6.452, 11.986], [0.163, 3.512, 9.952], [4.824, 8.987, 5.136], [7.979, 6.825, 6.701], [5.457, 2.561, 11.664], [4.292, 5.954, 9.994], [0.849, 6.15, 10.222], [10.348, 5.186, 7.937], [2.454, 0.5, 9.504], [8.414, 7.051, 9.616], [9.706, 1.882, 7.657], [2.546, 2.392, 15.784], [6.972, 7.717, 12.921], [8.864, 5.5, 9.859], [5.014, 4.557, 7.452], [4.887, 2.101, 10.222], [10.426, 5.354, 6.321], [1.465, 5.712, 5.869], [10.508, 2.063, 10.671], [2.164, 9.444, 9.089], [2.702, 5.34, 8.147], [1.392, 1.227, 10.478], [10.083, 3.88, 5.765], [0.906, 0.536, 14.344], [9.359, 0.531, 8.491], [7.016, 2.098, 5.642], [4.957, 0.007, 5.743], [5.346, 5.989, 5.193], [6.513, 0.741, 8.112], [1.21, 9.049, 7.775], [5.143, 7.518, 5.803], [9.977, 2.309, 6.111], [6.991, 6.994, 10.435], [7.969, 9.561, 14.442], [10.287, 2.24, 12.224], [9.336, 6.486, 5.826], [7.905, 10.429, 8.13], [3.816, 0.867, 10.294], [2.366, 6.455, 7.02], [0.948, 1.643, 5.776], [5.345, 5.672, 12.275], [6.14, 1.332, 9.544], [7.331, 5.355, 6.891], [8.315, 6.952, 15.076], [8.602, 1.874, 5.302], [4.224, 3.392, 9.479], [1.222, 7.476, 7.565], [6.362, 3.542, 5.242], [3.753, 7.246, 6.666], [2.174, 0.802, 6.456], [2.39, 8.472, 12.67], [5.979, 4.816, 6.171], [10.334, 9.829, 8.05], [5.356, 10.391, 7.341], [4.13, 4.898, 8.768], [1.809, 9.721, 6.428], [1.26, 8.553, 11.528], [3.843, 5.863, 11.587], [3.577, 0.885, 5.635], [9.384, 1.061, 10.019], [3.433, 7.328, 12.224], [7.316, 8.082, 14.528], [8.545, 7.534, 8.021], [7.789, 5.048, 21.894], [0.786, 1.329, 17.945], [2.537, 6.167, 22.191], [9.391, 1.602, 15.956], [7.929, 1.408, 18.082], [9.539, 0.916, 22.192], [9.576, 1.17, 20.043], [7.787, 7.574, 21.702], [2.517, 3.74, 19.864], [4.287, 3.584, 23.291], [4.279, 2.327, 21.708], [6.038, 7.54, 23.654], [2.537, 0.918, 22.192], [4.181, 3.957, 18.0], [6.039, 6.166, 22.186], [4.287, 8.833, 23.289], [2.54, 4.733, 23.721], [0.645, 3.609, 14.422], [9.615, 3.723, 19.749], [0.784, 7.574, 21.705], [9.538, -0.068, 18.398], [0.566, 2.77, 16.222], [2.502, 5.29, 18.212], [6.041, 4.732, 23.714], [0.786, 2.324, 21.71], [6.035, 1.179, 19.935], [4.189, 2.607, 19.63], [6.039, 0.916, 22.191], [9.538, 2.288, 23.662], [2.535, 7.54, 23.66], [6.038, 9.98, 23.717], [2.539, 9.982, 23.718], [4.287, -0.199, 21.898], [7.787, 2.324, 21.706], [6.048, 6.463, 20.046], [9.526, 5.19, 18.301], [7.794, 2.615, 19.687], [0.86, 2.586, 19.614], [4.345, 7.898, 19.599], [4.365, 9.288, 17.92], [7.798, 6.42, 18.1], [0.788, 8.829, 23.289], [7.788, 8.828, 23.287], [9.539, 9.979, 23.719], [0.685, 6.457, 18.104], [5.965, 3.719, 19.8], [5.879, 8.036, 15.281], [7.706, 2.787, 16.38], [7.759, 3.933, 18.156], [7.788, -0.201, 21.9], [2.518, -0.106, 18.172], [7.773, 7.845, 19.55], [9.537, 7.537, 23.657], [0.767, 7.846, 19.563], [7.603, 2.883, 14.234], [7.79, 3.582, 23.287], [4.093, 1.369, 17.998], [9.537, 4.731, 23.716], [2.56, 8.984, 19.653], [0.788, 3.581, 23.294], [2.491, 1.149, 19.999], [6.037, 2.292, 23.659], [2.551, 6.494, 19.977], [0.788, -0.202, 21.899], [0.79, 5.046, 21.9], [2.537, 2.291, 23.664], [9.54, 6.165, 22.187], [4.279, 7.576, 21.704], [9.515, 6.455, 20.045], [4.287, 5.05, 21.899], [2.731, 5.652, 16.309], [0.709, 9.302, 18.01], [9.423, 4.213, 16.382], [2.936, 4.651, 12.03], [2.99, 9.951, 13.161], [4.415, 6.568, 18.07], [2.682, 9.908, 16.036], [6.062, 9.012, 19.757], [1.753, 8.28, 14.211], [7.803, 9.378, 17.986], [10.34, 6.65, 12.59], [6.099, 4.213, 16.316], [4.558, 3.256, 14.227], [6.049, 5.161, 18.302], [6.058, 1.492, 16.385], [9.453, 5.3, 14.126], [4.473, 2.801, 16.269], [2.294, 2.749, 13.258], [9.509, 8.985, 19.825], [9.099, 0.808, 13.78], [6.067, 0.017, 18.209], [0.928, 3.908, 17.92], [3.842, 7.598, 15.919], [6.127, 3.687, 13.137]]}, "run_times": ["melt and quench of 2 cells with the learned potential PET-MAD, 64 runs (166 atoms): 2,901 to 5,282 s each on 4 vCPUs (AMD EPYC, Intel Xeon).", "r²SCAN relaxation, 128 runs (166 atoms): 140 to 1,942 s each on 16 vCPUs (AMD EPYC, Intel Xeon).", "HSE06 single point, 4 runs (166 atoms): 425 to 568 s each on 16 vCPUs (AMD EPYC)."]}